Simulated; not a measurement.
{"material": "amorphous HfAl₂O₅", "defect": "B in place of Al", "method": "These results are calculated by density functional theory, in the hybrid HSE06 unless a key names another functional. The film is modelled by 6 periodic cells, with no surface, which were chosen from 8 for a low energy and a wide gap. First the learned potential PET-MAD-S 1.6 quenched them from the melt at about 70 K/ps, with springs to keep hot anions from pairing. r²SCAN then aged each by keeping whichever of over 100 local disturbances lowered it, and r²SCAN+rVV10 relaxed it to zero stress. Plain r²SCAN then relaxed its atoms once more. Each site is a random Al atom of a cell. The film only relaxes about the defect, and isn't melted or annealed with it, so an impurity that was there during growth may be bonded otherwise. Our plane-wave PAW DFT code relaxed each charge at fixed volume and spin, first in r²SCAN (500 eV) from distorted starts and from the neighbouring charges' structures, and then in HSE06 (450 eV) from the best of those, at the k-point (¼, ¼, ¼), with Γ too for the band edges. Spin–orbit coupling and zero-point motion are left out. Charged cells have Kumagai and Oba's correction, and vertical levels that of Gake et al., both in our own code, with the film's dielectric constants from perturbation theory in r²SCAN, at Γ in one to three of its cells.", "known_error": "In our tests, mostly on vacancies, H and main-group guests in oxides and nitrides, a site's thermodynamic level in HSE06 moved by 0.05 eV in VASP at the same structures (root mean square), by 0.2 in a cell four times as large, and by 0.2 with 60% more starts, which moved a mean of six sites by 0.1. Most hardly moved, and a few by 1 eV or more. Those starts moved HSE06's vertical levels by 0.4 eV, and formation energies in both HSE06 and r²SCAN by 0.2, apart from two sites in Si₃N₄. Where we compared them, HSE06's gaps of such cells lay from about 1.5 eV under measured ones (SiO₂ and AlN) to about 1 over (Nb₂O₅), so whether a level near an edge is in a real film's gap isn't settled.", "check_against_measurements": "In HSE06, eleven vertical levels in amorphous oxides were 0.9 eV from measured absorption, photoemission and detrapping energies (root mean square), which misses our bar of 0.6, though an absorption also has the attraction that these leave out. The error in a change was 1.2 eV, against 2.1 for predicting none. HSE06's thermodynamic levels in two silicate glasses failed against redox potentials in melts: under 80% of pairs were in order, and changes were worse than predicting none. A melt compensates each charge and these cells don't, and the errors follow the defect's charge, by about 1 eV for each unit.", "definitions": "A level is the Fermi level at which two relaxed charges are equal in energy, whatever barrier lies between them. A vertical level keeps the atoms of its first charge, and has no attraction between electron and hole. Each method's edges are its own highest filled and lowest empty levels of the same cell with nothing added. They can be tail states, and they and the film's own traps can lie on the miscoordinated atoms that a fast quench leaves. U is the level at which a charge gains an electron less that at which it loses one. It is given only at sites where every carrier is on or beside the defect, and the spin on the B changes in both steps with no bond between anions made or broken, so its mean needn't be the difference of the mean levels. A carrier counts as spread if under about half of it lies in a sphere of 15 atoms' volume. So small a cell can't hold a shallow, hydrogen-like state. A state with no unpaired electron is spin-restricted. Each method has its own state of each charge, which is the lowest that it found, except that one with a spread carrier has to be 0.7 eV lower to count, and one with a carrier trapped elsewhere 0.5 eV. Charges that weren't tried can be lower, as the film itself can trap further carriers. A bond is any contact within 0.45 Å of the covalent radii's sum that no third atom bridges at over 80°. Formation energies have the Fermi level at the method's own valence edge, and exchange atoms with α-rhombohedral B and fcc Al. They leave out what the glass itself gained, where undoing the defect shows a gain. If the B held all the change, its formal valence would be the charge plus 3. An atom's spin or share is that in its Voronoi cell.", "charges_tried": ["+1", "0", "−1"], "site": "3 of 6", "place_angstrom": [9.69, 4.06, 1.84], "bonds_of_the_Al_that_was_there_in_r2scan": "O at 1.66, O at 1.75, O at 1.79, O at 1.81 Å", "the_host_cells_atoms_by_number_of_bonds_in_r2scan": {"Al": {"4": 9, "5": 15, "6": 4}, "Hf": {"6": 4, "7": 8, "8": 2}, "O": {"2": 1, "3": 47, "4": 22}}, "structure_before_relaxing_made_from_the_r2scan_host": {"lattice_angstrom": [[10.481, 0.263, -0.038], [0.264, 10.59, -0.136], [-0.039, -0.135, 10.837]], "positions_angstrom": {"Al1": [2.54, 3.18, 4.39], "Al2": [7.61, 3.88, 3.61], "Al3": [4.09, 4.8, 6.17], "Al4": [2.14, 8.14, 10.09], "Al5": [4.67, 5.15, 3.28], "Al6": [9.76, 1.92, 10.57], "Al7": [1.59, 0.49, 8.94], "Al8": [3.72, 10.26, 3.5], "Al9": [9.7, 6.68, 6.04], "Al10": [6.31, 9.16, 2.06], "Al11": [3.95, 3.42, 10.56], "Al12": [10.24, 7.91, 8.89], "Al13": [7.59, 6.3, 1.47], "Al14": [4.96, 1.39, 8.42], "Al15": [0.6, 8.87, 3.81], "Al16": [2.54, 2.82, 7.79], "Al17": [7.03, 5.8, 5.54], "Al18": [2.71, 5.88, 8.88], "Al19": [3.35, 7.82, 2.44], "Al20": [9.65, 8.5, 0.91], "Al21": [8.26, 8.24, 3.76], "Al22": [1.1, 8.61, 6.72], "Al23": [0.82, 0.79, 4.53], "Al24": [1.73, 5.48, 1.15], "Al25": [1.81, 6.0, 4.28], "Al26": [3.59, 10.35, 6.35], "Al27": [10.05, 3.88, 5.13], "Hf28": [7.59, 8.49, 7.12], "Hf29": [4.67, 6.72, 10.85], "Hf30": [1.92, 1.95, 1.38], "Hf31": [9.55, 1.03, 7.12], "Hf32": [7.17, 3.52, 10.49], "Hf33": [4.58, 7.74, 7.24], "Hf34": [7.5, 0.05, 9.79], "Hf35": [8.48, 0.85, 2.29], "Hf36": [7.74, 6.49, 9.3], "Hf37": [5.11, 1.92, 2.23], "Hf38": [4.42, 10.18, 0.06], "Hf39": [10.28, 4.29, 8.42], "Hf40": [7.05, 3.12, 7.06], "Hf41": [6.4, 0.3, 5.38], "O42": [5.92, 7.19, 5.9], "O43": [7.96, 4.56, 1.71], "O44": [9.86, 8.2, 7.03], "O45": [2.31, 8.97, 3.36], "O46": [3.54, 5.99, 7.27], "O47": [9.78, 6.16, 9.02], "O48": [5.51, 3.45, 0.78], "O49": [1.46, 7.47, 8.39], "O50": [1.8, 4.37, 8.51], "O51": [10.19, 2.38, 1.48], "O52": [0.83, 7.2, 5.14], "O53": [5.82, 8.59, 0.39], "O54": [3.98, 3.45, 3.28], "O55": [5.61, 10.54, 9.31], "O56": [8.08, 6.46, 7.06], "O57": [5.83, 0.27, 1.38], "O58": [9.23, 0.88, 9.25], "O59": [10.29, 5.06, 6.48], "O60": [0.83, 10.07, 7.77], "O61": [8.57, 6.69, 4.64], "O62": [2.51, 3.87, 0.84], "O63": [0.13, 5.12, 1.5], "O64": [9.0, 2.91, 7.6], "O65": [8.76, 10.03, 0.68], "O66": [7.3, 4.57, 8.74], "O67": [1.02, 1.2, 10.51], "O68": [7.99, 1.82, 0.42], "O69": [9.35, 3.62, 10.21], "O70": [10.23, 0.31, 3.19], "O71": [5.78, 4.56, 6.37], "O72": [2.15, 6.3, 10.61], "O73": [7.14, 7.6, 2.54], "O74": [0.38, 8.28, 10.57], "O75": [5.58, 1.7, 6.75], "O76": [7.02, 2.29, 3.01], "O77": [7.91, 10.47, 7.52], "O78": [7.94, 1.5, 5.73], "O79": [4.77, 8.89, 3.0], "O80": [2.9, 8.75, 6.54], "O81": [3.98, 2.82, 8.86], "O82": [4.47, 6.33, 1.99], "O83": [0.94, 2.09, 8.15], "O84": [2.09, 6.49, 2.61], "O85": [7.81, 9.14, 5.25], "O86": [3.59, 5.64, 4.64], "O87": [0.47, 9.8, 5.34], "O88": [3.74, 1.65, 11.16], "O89": [6.23, 7.64, 8.49], "O90": [0.09, 1.95, 5.62], "O91": [8.02, 4.15, 5.43], "O92": [2.73, 9.84, 9.73], "O93": [4.16, 5.06, 9.86], "O94": [9.83, 8.37, 2.75], "O95": [8.5, 8.55, 9.11], "O96": [3.12, 0.86, 7.83], "O97": [5.28, 9.72, 6.41], "O98": [4.96, 0.77, 4.01], "O99": [6.61, 2.11, 9.07], "O100": [3.21, 0.46, 2.07], "O101": [6.57, 5.88, 0.04], "O102": [3.09, 3.32, 6.12], "O103": [1.64, 2.03, 3.42], "O104": [3.3, 8.44, 0.77], "O105": [1.22, 4.37, 4.44], "O106": [2.6, 0.41, 5.05], "O107": [7.59, 10.04, 3.11], "O108": [8.67, 7.14, 0.4], "O109": [3.78, 7.56, 9.22], "O110": [6.33, 5.11, 3.8], "O111": [9.38, 3.67, 3.52], "B112": [9.69, 4.06, 1.84]}}, "gap_in_hse06_ev": 5.73, "gap_in_r2scan_ev": 4.53, "levels": [{"charges": "+1/0", "above_valence_edge_in_hse06_ev": 0.45, "below_conduction_edge_in_hse06_ev": 5.28, "above_valence_edge_in_r2scan_ev": -0.16, "notes_on_hse06": ["Here the spin changes on the atoms beside the B, and hardly on the B itself."]}, {"charges": "0/−1", "above_valence_edge_in_hse06_ev": 5.16, "below_conduction_edge_in_hse06_ev": 0.57, "above_valence_edge_in_r2scan_ev": 4.27, "notes_on_hse06": ["Here a carrier lies mainly on the film's atoms beyond the defect's first neighbours at charge −1, in a trap that the film has anyway or that the defect made."]}], "vertical_levels": [{"from_charge": "+1", "to_charge": "0", "above_valence_edge_in_hse06_ev": 2.24, "below_conduction_edge_in_hse06_ev": 3.49}], "states_in_hse06": [{"charge": "+1", "unpaired_electrons": 1, "carriers": "on or beside the defect", "lowest_of_the_charges_tried_at_fermi_levels": "below 0.45 eV", "formation_energy_in_r2scan_ev": 1.21, "correction_included_in_hse06_ev": 0.04, "bonds_of_the_added_B": "O at 1.41, O at 1.43, O at 1.46, O at 1.53 Å", "atoms_with_most_spin": [{"atom": "O63", "spin": 0.5, "from_the_added_atom_angstrom": 1.4, "bonds": "B at 1.41, Al at 1.77 Å"}, {"atom": "O51", "spin": 0.44, "from_the_added_atom_angstrom": 1.5, "bonds": "B at 1.46, Al at 1.94, Hf at 2.26 Å"}], "other_minima": [{"uncorrected_energy_over_this_in_hse06_ev": -0.31, "unpaired_electrons": 1, "carriers": "some trapped elsewhere in the film"}, {"uncorrected_energy_over_this_in_hse06_ev": -0.22, "unpaired_electrons": 1, "carriers": "some trapped elsewhere in the film"}], "unpaired_electrons_tried_in_either_method": [1], "starts": {"HSE06": 4, "r²SCAN": 11}, "largest_force_ev_per_angstrom": 0.021, "relaxed_positions_of_atoms_that_moved_over_0.15_angstrom": {"Al1": [2.59, 3.04, 4.44], "Al15": [0.7, 8.52, 3.91], "Hf35": [8.26, 0.79, 2.28], "O43": [8.21, 4.54, 1.7], "O51": [10.28, 3.03, 1.39], "O63": [0.09, 4.87, 1.65], "O65": [8.62, 9.98, 0.64], "O67": [0.9, 1.12, 10.67], "O68": [8.12, 1.87, 0.47], "O69": [9.29, 3.68, 10.02], "O70": [10.04, 0.72, 3.03], "O72": [1.97, 6.27, 10.56], "O87": [0.45, 9.72, 5.19], "O111": [9.44, 3.85, 3.44], "B112": [9.65, 4.16, 2.06]}}, {"charge": "0", "unpaired_electrons": 0, "lowest_of_the_charges_tried_at_fermi_levels": "above 0.45 eV and below 5.16 eV", "formation_energy_in_r2scan_ev": 1.04, "bonds_of_the_added_B": "O at 1.33, O at 1.39, O at 1.40 Å", "unpaired_electrons_tried_in_either_method": [0], "starts": {"HSE06": 2, "r²SCAN": 10}, "largest_force_ev_per_angstrom": 0.035, "relaxed_positions_of_atoms_that_moved_over_0.15_angstrom": {"Al2": [7.65, 3.96, 3.44], "Al15": [0.69, 8.54, 3.91], "Hf35": [8.32, 0.82, 2.31], "O51": [10.36, 2.82, 1.43], "O52": [0.83, 7.08, 5.04], "O63": [0.11, 4.9, 1.82], "O67": [0.94, 1.1, 10.62], "O69": [9.34, 3.68, 10.07], "O70": [10.06, 0.59, 3.12], "O72": [1.95, 6.26, 10.57], "O111": [9.47, 3.75, 3.39], "B112": [10.09, 3.98, 2.15]}}, {"charge": "−1", "unpaired_electrons": 1, "carriers": "some trapped elsewhere in the film", "lowest_of_the_charges_tried_at_fermi_levels": "above 5.16 eV", "formation_energy_in_r2scan_ev": 5.31, "correction_included_in_hse06_ev": 0.21, "bonds_of_the_added_B": "O at 1.33, O at 1.39, O at 1.40 Å", "atoms_with_most_spin": [{"atom": "Hf32", "spin": 0.33, "from_the_added_atom_angstrom": 3.7, "bonds": "O at 2.08, O at 2.14, O at 2.19, O at 2.21, O at 2.23, O at 2.26, O at 2.37 Å"}, {"atom": "Hf36", "spin": 0.29, "from_the_added_atom_angstrom": 5.0, "bonds": "O at 2.05, O at 2.07, O at 2.14, O at 2.18, O at 2.26, O at 2.28, O at 2.31 Å"}], "unpaired_electrons_tried_in_either_method": [1], "starts": {"HSE06": 2, "r²SCAN": 11}, "largest_force_ev_per_angstrom": 0.015, "relaxed_positions_of_atoms_that_moved_over_0.15_angstrom": {"Al2": [7.66, 3.99, 3.42], "Al15": [0.69, 8.55, 3.91], "Hf32": [7.3, 3.69, 10.56], "Hf35": [8.32, 0.84, 2.31], "O51": [10.39, 2.84, 1.42], "O52": [0.83, 7.08, 5.04], "O63": [0.13, 4.9, 1.83], "O66": [7.14, 4.54, 8.67], "O68": [8.14, 1.89, 0.47], "O69": [9.42, 3.65, 10.02], "O70": [10.06, 0.61, 3.11], "O72": [1.96, 6.27, 10.57], "O91": [8.07, 4.13, 5.28], "O108": [8.82, 7.11, 0.42], "O111": [9.48, 3.73, 3.37], "B112": [10.11, 3.98, 2.15]}}]}